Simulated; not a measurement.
{"formula": "Be4H7Cl", "space_group": "Pmn2_1", "property": "Bader charges", "method": {"name": "r²SCAN, with Bader's analysis of the density", "program": "our DFT code", "known_error": "In our tests on over 100 crystals, our DFT code's and VASP's mean charges of an element differed by 0.01 e in the median, and by about 0.3 e at most, in perchlorates, where our DFT code's match a calculation with all the electrons."}, "notes": ["A Bader charge is not an oxidation state: in a salt it's usually smaller, and in an alloy it also counts how the atoms share the space.", "Our own script averages the atoms' charges, and gives any maximum of the density on a bond between two like atoms of a non-metal or metalloid to those atoms.", "The remaining notes are on the crystal's structure and ground state.", "The gap in r²SCAN is typically 20 to 30% too narrow, by our tests."], "values": {"mean_charges_e": {"Be": 1.67, "H": -0.83, "Cl": -0.87}, "mean_basin_volumes_Å3": {"Be": 2.0, "H": 11.3, "Cl": 29.6}}, "structure": {"cell": {"a": 11.802, "b": 4.658, "c": 4.25}, "sites": [["Be", "4b", 0.0934, 0.0046, 0], ["Be", "4b", 0.2468, 0.6669, 0.2916], ["H", "2a", 0, 0.8613, 0.838], ["H", "4b", 0.1437, 0.8002, 0.2046], ["H", "4b", 0.1643, 0.1274, 0.7657], ["H", "4b", 0.2234, 0.5807, 0.6094], ["Cl", "2a", 0, 0.2842, 0.2526]], "relaxed_in": "r²SCAN", "starting_structure": "a calculated one from the Alexandria database"}, "ground_state": {"method": "r²SCAN", "program": "our DFT code", "energy_above_hull_meV_per_atom": 29, "magnetic_order": "none"}, "run_times": {"this_property": ["Our DFT code, r²SCAN single point with Bader charges (24 atoms, 168 k-points): 37 s on 4 vCPUs (Intel Xeon)."]}}